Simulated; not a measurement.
{"formula": "Mn6Co5Rh", "space_group": "Immm", "property": "a calculation that gave no result", "of": {"calculation": "magnetocrystalline anisotropy", "settings": {"functional": "r2SCAN", "self-consistent": false}}, "method": {"name": "magnetocrystalline anisotropy, for the crystal as relaxed in r²SCAN", "program": "dft"}, "notes": ["The remaining notes are on the crystal's structure and ground state.", "r²SCAN puts the magnetic metals Cr, Fe and Co too low in energy beside many of their compounds, so one that has been made can seem unstable, most of all where that element is among its competing phases.", "r²SCAN can give a metal moments that are too large, or that the real one lacks, and can choose the wrong order.", "r²SCAN's large moments on Mn made several metals' volumes over 5% too large in our tests."], "structure": {"cell": {"a": 4.068, "b": 5.757, "c": 12.2}, "sites": [["Mn", "4g", 0, 0.2401, 0], ["Mn", "8l", 0, 0.2547, 0.3298], ["Co", "2b", 0, 0.5, 0.5], ["Co", "4i", 0, 0, 0.1672], ["Co", "4j", 0.5, 0, 0.3342], ["Rh", "2c", 0.5, 0.5, 0]], "relaxed_in": "r²SCAN", "starting_structure": "a calculated one from the Alexandria database"}, "ground_state": {"method": "r²SCAN", "program": "dft", "energy_above_hull_meV_per_atom": 76, "magnetic_order": "ferromagnetic"}, "notes_on_the_results": {"notes": ["The anisotropy is not settled, since the spins' response to spin–orbit coupling comes out unstable. An unstable response may be the method's fault, or the calculated collinear order may be no minimum."]}, "run_times": {"this_calculation": ["r²SCAN single point with force-theorem magnetic anisotropy, stopped by an error, 3 runs (12 atoms, 243 k-points, spin-polarised): 58 s to 3.9 min each on 16 vCPUs (Intel Xeon), summing to 6.5 min."]}}